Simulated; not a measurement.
{"formula": "Sc3Ni6Ga2", "space_group": "Im-3m", "property": "orbital make-up of the electronic states", "method": {"name": "r²SCAN, with Löwdin's projections of the states", "program": "our DFT code", "known_error": "In our tests on 61 crystals, our DFT code and VASP agreed within 0.05 eV on a centre and 1 point on a share nine times in ten, but another choice of orbitals often changes a share by 10 to 60% of itself, and typically moves a centre by 0.1 eV, or by 0.3 for an early metal's d and 0.7 for a metal's p."}, "notes": ["Our DFT code projects the states on free atoms' orbitals, made orthogonal by Löwdin's method, and our own script averages over energy, so counts and shares are approximate.", "A shell's centre is the mean energy of the middle 80% of its filled states, over all its element's atoms, and its marks are the means around their 10% and 90% points. Its count includes its share of the bonds, so a formally empty shell has one too.", "Energies are from the Fermi level, and states are counted down to −12 eV, or −17 for Sc 3d, Ga 4s and Ga 4p. A shell may have gaps between its marks, so its centre is a mean and needn't be a level. Weight in a distant band can pull a mark far out, and the centre too.", "Densities of states are of both spins, and are converged to about 5%, except beside narrow peaks and in dips. Those at the Fermi level are averaged over about 0.1 eV, so beside a steep edge they take in its tail.", "The rest of the states lies in shells that aren't named, such as most elements' outer s, or in no orbital, as between the atoms. Most metals' empty p shells aren't projected on, so their neighbours' counts and shares take in part of that weight.", "The d shell of Sc is wide enough to take in part of the neighbours' states, so its weight in the filled states and at the Fermi level can be too high."], "structure": {"cell": {"a": 8.538}, "sites": [["Sc", "12e", 0.2894, 0, 0], ["Ni", "24h", 0, 0.3418, 0.3418], ["Ga", "8c", 0.25, 0.25, 0.25]], "relaxed_in": "r²SCAN", "starting_structure": "a calculated one from the Alexandria database"}, "values": {"filled_shells": {"Sc 3d": {"electrons_per_atom": 1.9, "centre_eV": -2.14, "lower_mark_eV": -5.0, "upper_mark_eV": -0.3}, "Ni 3d": {"electrons_per_atom": 8.9, "centre_eV": -2.16, "lower_mark_eV": -3.6, "upper_mark_eV": -1.0}, "Ga 4s": {"electrons_per_atom": 1.3, "centre_eV": -7.4, "lower_mark_eV": -9.0, "upper_mark_eV": -2.8}, "Ga 4p": {"electrons_per_atom": 2.7, "centre_eV": -3.49, "lower_mark_eV": -5.7, "upper_mark_eV": -0.8}}, "states_at_the_fermi_level_per_eV_per_atom": 0.57, "mean_states_per_eV_per_atom_in_ranges_from_the_fermi_level": {"−1.5 to 0 eV": 1.28, "−0.3 to 0 eV": 0.61, "0 to 0.3 eV": 0.56, "0 to 1.5 eV": 0.64}, "shares_at_the_fermi_level_percent": {"Ni 3d": 43, "Sc 3d": 28, "Ga 4p": 16, "Ga 4s": 1, "the rest": 13}, "states_at_the_fermi_level_per_eV_per_atom_of_its_element": {"Sc 3d": 0.58, "Ni 3d": 0.45, "Ga 4s": 0.016, "Ga 4p": 0.49}}, "ground_state": {"method": "r²SCAN", "program": "our DFT code", "energy_above_hull_meV_per_atom": 0, "magnetic_order": "none"}, "notes_on_the_results": {"notes": ["Within 1.5 eV of the Fermi level the density of states, per eV and atom and averaged over about 0.1 eV, is highest (3.01) at −1.25 eV. It stays above half of that from −2.33 to −0.98 eV, which reaches beyond those 1.5 eV. Within 1.5 eV of the Fermi level it is lowest (0.26) at +1.05 eV."]}, "run_times": {"this_property": ["Our DFT code, r²SCAN single point with density of states (22 atoms, 6×6×6 k-mesh, 11×11×11 k-mesh for the density of states): 25 s on 16 vCPUs (AMD EPYC)."]}}